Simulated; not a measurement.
{"formula": "RbKFe4S6", "space_group": "Amm2", "property": "Bader charges", "method": {"name": "r²SCAN, with Bader's analysis of the density", "program": "our DFT code", "known_error": "In our tests on over 100 crystals, our DFT code's and VASP's mean charges of an element differed by 0.01 e in the median, and by about 0.3 e at most, in perchlorates, where our DFT code's match a calculation with all the electrons."}, "notes": ["A Bader charge is not an oxidation state: in a salt it's usually smaller, and in an alloy it also counts how the atoms share the space.", "Our own script averages the atoms' charges, and gives any maximum of the density on a bond between two like atoms of a non-metal or metalloid to those atoms.", "The remaining notes are on the crystal's structure and ground state.", "r²SCAN can choose the wrong magnetic order, or give one to a crystal that really has none."], "caution": "The crystal's structure or ground state is in some doubt; see the notes after the results.", "structure": {"cell": {"a": 5.479, "b": 9.154, "c": 11.313}, "sites": [["Rb", "2a", 0, 0, 0], ["K", "2b", 0.5, 0, 0.3416], ["Fe", "8f", 0.2499, 0.1459, 0.6697], ["S", "2a", 0, 0, 0.5551], ["S", "2b", 0.5, 0, 0.7846], ["S", "4d", 0, 0.2211, 0.2787], ["S", "4e", 0.5, 0.2269, 0.0567]], "relaxed_in": "r²SCAN", "starting_structure": "a calculated one from the Materials Project"}, "values": {"mean_charges_e": {"Rb": 0.85, "K": 0.87, "Fe": 0.99, "S": -0.95}, "mean_basin_volumes_Å3": {"Rb": 27.9, "K": 23.1, "Fe": 11.7, "S": 31.0}}, "ground_state": {"method": "r²SCAN", "program": "our DFT code", "energy_above_hull_meV_per_atom": 1, "magnetic_order": "antiferromagnetic"}, "notes_on_the_results": {"notes": ["The remaining notes are on the crystal's structure and ground state.", "Without a U, the gap in r²SCAN of a compound with moments on an open d shell can be several times too narrow."]}, "run_times": {"this_property": ["Our DFT code, r²SCAN single point with Bader charges (24 atoms, 64 k-points, spin-polarised): 78 s on 16 vCPUs (Intel Xeon)."]}}